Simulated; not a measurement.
{"formula": "Mg2ZrPd8", "space_group": "C2/m", "property": "orbital make-up of the electronic states", "method": {"name": "r²SCAN, with Löwdin's projections of the states", "program": "our DFT code", "known_error": "In our tests on 61 crystals, our DFT code and VASP agreed within 0.05 eV on a centre and 1 point on a share nine times in ten, but another choice of orbitals often changes a share by 10 to 60% of itself, and typically moves a centre by 0.1 eV, or by 0.3 for an early metal's d and 0.7 for a metal's p."}, "notes": ["Our DFT code projects the states on free atoms' orbitals, made orthogonal by Löwdin's method, and our own script averages over energy, so counts and shares are approximate.", "A shell's centre is the mean energy of the middle 80% of its filled states, over all its element's atoms, and its marks are the means around their 10% and 90% points. Its count includes its share of the bonds, so a formally empty shell has one too.", "Energies are from the Fermi level, and states are counted down to −12 eV, or −17 for Zr 4d. A shell may have gaps between its marks, so its centre is a mean and needn't be a level. Weight in a distant band can pull a mark far out, and the centre too.", "Densities of states are of both spins, and are converged to about 5%, except beside narrow peaks and in dips. Those at the Fermi level are averaged over about 0.1 eV, so beside a steep edge they take in its tail.", "The rest of the states lies in shells that aren't named, such as most elements' outer s, or in no orbital, as between the atoms. Most metals' empty p shells aren't projected on, so their neighbours' counts and shares take in part of that weight."], "values": {"filled_shells": {"Zr 4d": {"electrons_per_atom": 2.7, "centre_eV": -3.22, "lower_mark_eV": -4.9, "upper_mark_eV": -0.7}, "Pd 4d": {"electrons_per_atom": 9.4, "centre_eV": -2.89, "lower_mark_eV": -4.6, "upper_mark_eV": -1.1}}, "states_at_the_fermi_level_per_eV_per_atom": 0.51, "mean_states_per_eV_per_atom_in_ranges_from_the_fermi_level": {"−1.5 to 0 eV": 0.89, "−0.3 to 0 eV": 0.37, "0 to 0.3 eV": 0.46, "0 to 1.5 eV": 0.4}, "shares_at_the_fermi_level_percent": {"Pd 4d": 45, "Zr 4d": 16, "the rest": 39}, "states_at_the_fermi_level_per_eV_per_atom_of_its_element": {"Zr 4d": 0.9, "Pd 4d": 0.31}}, "structure": {"cell": {"a": 14.213, "b": 4.033, "c": 6.276, "beta": 106.54}, "sites": [["Mg", "4i", 0.2776, 0, 0.3475], ["Zr", "2a", 0, 0, 0], ["Pd", "4i", 0.0943, 0, 0.4572], ["Pd", "4i", 0.1804, 0, 0.9156], ["Pd", "4i", 0.3606, 0, 0.8148], ["Pd", "4i", 0.458, 0, 0.275]], "relaxed_in": "r²SCAN", "starting_structure": "a calculated one from the Alexandria database"}, "ground_state": {"method": "r²SCAN", "program": "our DFT code", "energy_above_hull_meV_per_atom": 59, "magnetic_order": "none"}, "notes_on_the_results": {"notes": ["Within 1.5 eV of the Fermi level the density of states, per eV and atom and averaged over about 0.1 eV, is highest (1.68) at the lower end of that range. Within 1.5 eV of the Fermi level it is lowest (0.27) at the upper end of that range."]}, "run_times": {"this_property": ["Our DFT code, r²SCAN single point with density of states (11 atoms, 486 k-points, 3,179-point k-mesh for the density of states): 2.2 min on 16 vCPUs (Intel Xeon)."]}}